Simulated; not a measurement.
{"formula": "Ba2MnBr6", "space_group": "P2_1/c", "property": "Bader charges", "method": {"name": "r²SCAN+U+rVV10 (U = 1.7 eV on Mn), with Bader's analysis of the density", "program": "our DFT code", "known_error": "In our tests on over 100 crystals, our DFT code's and VASP's mean charges of an element differed by 0.01 e in the median, and by about 0.3 e at most, in perchlorates, where our DFT code's match a calculation with all the electrons."}, "notes": ["A Bader charge is not an oxidation state: in a salt it's usually smaller, and in an alloy it also counts how the atoms share the space.", "Our own script averages the atoms' charges, and gives any maximum of the density on a bond between two like atoms of a non-metal or metalloid to those atoms.", "The remaining notes are on the crystal's structure and ground state.", "In our tests on five chlorides and bromides, the gap in r²SCAN with a U was up to 1.5 eV too narrow.", "r²SCAN+U+rVV10 can choose the wrong magnetic order, or give one to a crystal that really has none."], "structure": {"cell": {"a": 6.917, "b": 8.281, "c": 12.081, "beta": 123.49}, "sites": [["Ba", "4e", 0.2873, 0.106, 0.7427], ["Mn", "2a", 0, 0, 0], ["Br", "4e", 0.1621, 0.0194, 0.2555], ["Br", "4e", 0.2101, 0.7032, 0.049], ["Br", "4e", 0.3734, 0.1672, 0.0471]], "relaxed_in": "r²SCAN+U+rVV10 (U = 1.7 eV on Mn)", "starting_structure": "a calculated one from the Alexandria database"}, "values": {"mean_charges_e": {"Ba": 1.58, "Mn": 1.34, "Br": -0.75}, "mean_basin_volumes_Å3": {"Ba": 26.8, "Mn": 12.2, "Br": 37.1}}, "ground_state": {"method": "r²SCAN+U+rVV10", "program": "our DFT code", "energy_above_hull_meV_per_atom": 5, "magnetic_order": "antiferromagnetic"}, "run_times": {"this_property": ["Our DFT code, r²SCAN+U+rVV10 single point with Bader charges (18 atoms, 72 k-points, spin-polarised): 73 s on 16 vCPUs (Intel Xeon)."]}}